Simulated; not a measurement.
{"formula": "SrCa2Ga2Al2", "space_group": "R-3m", "property": "Bader charges", "method": {"name": "r²SCAN, with Bader's analysis of the density", "program": "our DFT code", "known_error": "In our tests on over 100 crystals, our DFT code's and VASP's mean charges of an element differed by 0.01 e in the median, and by about 0.3 e at most, in perchlorates, where our DFT code's match a calculation with all the electrons."}, "notes": ["A Bader charge is not an oxidation state: in a salt it's usually smaller, and in an alloy it also counts how the atoms share the space.", "Our own script averages the atoms' charges, and gives any maximum of the density on a bond between two like atoms of a non-metal or metalloid to those atoms.", "Electrons between the atoms, as in an electride, count as an atom's unless the density has a maximum there."], "caution": "The crystal's structure or ground state is in some doubt; see the notes after the results.", "values": {"mean_charges_e": {"Sr": 1.35, "Ca": 1.23, "Ga": -2.17, "Al": 0.26}, "mean_basin_volumes_Å3": {"Sr": 21.9, "Ca": 16.8, "Ga": 39.1, "Al": 24.2}}, "structure": {"cell": {"a": 4.511, "c": 30.971}, "sites": [["Sr", "3a", 0, 0, 0], ["Ca", "6c", 0, 0, 0.131], ["Ga", "6c", 0, 0, 0.2524], ["Al", "6c", 0, 0, 0.408]], "relaxed_in": "r²SCAN", "starting_structure": "a calculated one from the Alexandria database"}, "ground_state": {"method": "r²SCAN", "program": "our DFT code", "energy_above_hull_meV_per_atom": 82, "magnetic_order": "none"}, "notes_on_the_results": {"notes": ["The remaining notes are on the crystal's structure and ground state.", "Started from a learned potential's guess instead, DFT relaxes the crystal into another form, with space group R-3m and 29.12 Å³ per atom, which is 21 meV per atom lower, and which the energy above the hull doesn't count."]}, "run_times": {"this_property": ["Our DFT code, r²SCAN single point with Bader charges (7 atoms, 578 k-points): 29 s on 4 vCPUs (Intel Xeon)."]}}